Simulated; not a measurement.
{"formula": "Co3NiGa4", "space_group": "P4/mmm", "property": "Bader charges", "method": {"name": "r²SCAN, with Bader's analysis of the density", "program": "our DFT code", "known_error": "In our tests on over 100 crystals, our DFT code's and VASP's mean charges of an element differed by 0.01 e in the median, and by about 0.3 e at most, in perchlorates, where our DFT code's match a calculation with all the electrons."}, "notes": ["A Bader charge is not an oxidation state: in a salt it's usually smaller, and in an alloy it also counts how the atoms share the space.", "Our own script averages the atoms' charges, and gives any maximum of the density on a bond between two like atoms of a non-metal or metalloid to those atoms.", "Electrons between the atoms, as in an electride, count as an atom's unless the density has a maximum there.", "The remaining notes are on the crystal's structure and ground state.", "r²SCAN puts the magnetic metals Cr, Fe and Co too low in energy beside many of their compounds, so one that has been made can seem unstable, most of all where that element is among its competing phases.", "r²SCAN can give a metal moments that are too large, or that the real one lacks, and can choose the wrong order."], "caution": "The crystal's structure or ground state is in some doubt; see the notes after the results.", "structure": {"cell": {"a": 2.868, "c": 11.445}, "sites": [["Co", "1a", 0, 0, 0], ["Co", "2g", 0, 0, 0.2513], ["Ni", "1b", 0, 0, 0.5], ["Ga", "2h", 0.5, 0.5, 0.1245], ["Ga", "2h", 0.5, 0.5, 0.3735]], "relaxed_in": "r²SCAN", "starting_structure": "a calculated one from the Alexandria database"}, "values": {"mean_charges_e": {"Co": -0.32, "Ni": -0.35, "Ga": 0.33}, "mean_basin_volumes_Å3": {"Co": 12.0, "Ni": 12.0, "Ga": 11.6}}, "ground_state": {"method": "r²SCAN", "program": "our DFT code", "energy_above_hull_meV_per_atom": 19, "magnetic_order": "antiferromagnetic"}, "notes_on_the_results": {"notes": ["The remaining notes are on the crystal's structure and ground state.", "In its magnetic order, a distortion strains the crystal by up to 1.8%, which is averaged out in the structure that is given."]}, "run_times": {"this_property": ["Our DFT code, r²SCAN single point with Bader charges (16 atoms, 576 k-points, spin-polarised): 1.7 min on 16 vCPUs (AMD EPYC)."]}}